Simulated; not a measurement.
{"material": "Ag on CdSe(10-10)", "family": "semiconductors under one contact", "design": {"semiconductor": "CdSe", "face": "(10-10)", "contact": "Ag"}, "name": "Ag on CdSe(10-10)", "semiconductor": "CdSe", "semiconductor_face": "(10-10)", "contact": "Ag", "contact_structure": "fcc", "contact_space_group": "Fm-3m", "spin": "none, so any magnetic order is left out", "terminating_element": null, "segregated_element": null, "method": "Periodic cells of alternating semiconductor and contact, each with two interfaces and its own orientation of the contact, which takes the strain. The learned potential PET-MAD chose each cell's endings and arrangement. Our DFT code then relaxed all but the semiconductor's middle in r²SCAN (PAW, 480 eV). A barrier joins r²SCAN's Fermi level to the bulk's HSE06 band edges through the electrostatic potential in that middle, with spin–orbit coupling in the valence edge. It and the interface energy are means of the cell's two interfaces. The interface energy is against the bulk semiconductor and the strained contact, whose strain energy is the learned potential's, at the chemical potentials given, which are in the middle of any range that is left free, and against the pure element for any added atoms. That with no reservoir has each cell at the potentials that favour it least, of those that the two crystals allow. A relaxation has settled once its forces are under 0.12 eV/Å and the next step promises under 0.03 eV, or once they are under 0.35 eV/Å and two steps have gained under 0.03 eV.", "check_against_measurements": {"summary": "The calculated electron barriers were compared with 84 published values, for cleanly laid metals and a few silicides on 16 semiconductors, and their difference between two semiconductors under one contact was 0.42 eV off (root mean square), or 0.38 eV without two partly finished cases. Diamond, SiC, GaN and ZnO were then set aside, as their barriers had been 0.6 to 1.2 eV off in separate checks of changing the contact, and on the other eleven it was 0.30 eV off, against 0.58 eV for predicting none, with barriers that were 0.16 eV too low on average, and nearly 0.4 eV on ZnS, ZnTe and CdTe. The difference between two contacts on one III–V crystal was worse than predicting none, and so was that between two nitrides or other such compounds on Si or Ge. On Ge, counting a later comparison, six of the seven contacts that were calculated under 0.35 eV measure 0.49 to 0.60. The ordered alloys, InAs, GaSb, AlSb, AlP, BP, BAs, BeTe, CdSe, the polar faces of CdS, compound contacts on any of these but Si and Ge, hole barriers, interface energies and the effect of changing the face are unchecked.", "properties": {"electron barrier": {"bar": "missed, with an error in a change of 0.42 eV, against a bar of 0.40 and 1.50 for predicting no change, once two partly finished cases are counted", "least_change_taken_as_resolved": "0.45 eV"}}, "failed": {"a barrier's change between two contacts on one III–V crystal": "an error in a change of 0.22 eV, against a bar of 0.40 and 0.17 for predicting no change", "a barrier's change between two nitrides or other such compounds on Si or Ge": "an error in a change of 0.36 eV, against a bar of 0.40 and 0.26 for predicting no change"}}, "notes": ["with one cell, the barrier is that of the arrangement found, and another search could give a different one", "every interface is clean and at 0 K; the search lets the outer 3 to 4 Å of each crystal mix, which for a reactive metal can take up most or all of the contact, as that may be only 11 Å thick", "the search is short and can miss the lowest arrangement, and the barriers have no image lowering or band bending", "the k-mesh is shifted to leave out the zone's centre, so states at a band's very edge aren't sampled; a negative barrier means that the Fermi level lies in the band, and its size is rough", "VASP supplied the band edges' small steps from the k-mesh to the true extrema, and the spin–orbit shift"], "caution": "Some of these results are doubtful; see the notes after them.", "electron_barrier_eV": 0.02, "hole_barrier_eV": 1.39, "hse06_band_gap_eV": 1.41, "interface_energy_J_per_m2": 0.39, "interface_energy_with_no_reservoir_J_per_m2": 0.69, "values_are": "means over the cells", "cells_without_a_result": 0, "barrier_standard_error_eV": 0.14, "barrier_standard_error_is": "from the 0.14 eV by which such a contact's cells usually scatter", "chemical_potentials_against_the_elements_eV": {"Cd": -0.76, "Se": -0.76, "Ag": 0.0}, "cells": [{"contact_face": "(111)", "contact_strains_percent": [-0.2, -6.0], "area_angstrom2": 61.6, "formula": "Ag53Cd25Se28", "electron_barrier_eV": 0.02, "hole_barrier_eV": 1.39, "interface_energy_J_per_m2": 0.39, "rough_electron_barriers_at_the_semiconductors_upper_and_lower_faces_from_the_field_in_its_middle_eV": [0.12, -0.08], "k_mesh": [4, 4, 1], "largest_force_eV_per_angstrom": 0.052, "relaxation_settled": true, "thickest_mixed_layer_angstrom": 1.4, "contact_atoms": 53, "contact_atoms_over_3.6_angstrom_from_the_semiconductors": 35, "structure_from_the_learned_potential": {"lattice_angstrom": [[4.346, 7.089, 0.0], [-4.346, 7.089, 0.0], [2.224, 1.768, 39.722]], "species": ["Ag", "Ag", "Ag", "Ag", "Ag", "Ag", "Ag", "Ag", "Ag", "Ag", "Ag", "Ag", "Ag", "Ag", "Ag", "Se", "Se", "Ag", "Se", "Se", "Cd", "Cd", "Cd", "Cd", "Se", "Se", "Cd", "Se", "Cd", "Se", "Cd", "Se", "Cd", "Se", "Cd", "Se", "Cd", "Se", "Cd", "Se", "Cd", "Se", "Cd", "Se", "Cd", "Se", "Cd", "Se", "Cd", "Se", "Cd", "Se", "Cd", "Se", "Cd", "Se", "Cd", "Se", "Cd", "Se", "Se", "Cd", "Cd", "Cd", "Se", "Se", "Cd", "Se", "Ag", "Se", "Ag", "Ag", "Ag", "Ag", "Ag", "Ag", "Ag", "Ag", "Ag", "Ag", "Ag", "Ag", "Ag", "Ag", "Ag", "Ag", "Ag", "Ag", "Ag", "Ag", "Ag", "Ag", "Ag", "Ag", "Ag", "Ag", "Ag", "Ag", "Ag", "Ag", "Ag", "Ag", "Ag", "Ag", "Ag", "Ag"], "cartesian_positions_angstrom": [[1.454, 9.514, -16.005], [-1.455, 9.513, -16.006], [-0.0, 2.416, -16.028], [-2.903, 7.086, -15.388], [-0.0, 7.084, -15.409], [2.903, 7.086, -15.387], [1.458, 4.645, -14.896], [-1.459, 4.646, -14.894], [0.0, 11.757, -14.81], [-0.0, 9.186, -13.531], [-2.916, 9.214, -13.512], [2.916, 9.214, -13.511], [1.455, 6.718, -12.931], [-1.46, 6.723, -12.931], [-0.001, 13.882, -12.8], [-0.005, 4.292, -12.183], [-0.008, 11.324, -11.941], [-0.004, 7.922, -10.703], [2.514, 7.921, -10.687], [-2.524, 7.922, -10.684], [-2.132, 3.525, -10.624], [2.12, 3.524, -10.622], [-2.194, 7.059, -8.142], [2.194, 7.058, -8.143], [-2.164, 4.404, -8.151], [2.16, 4.403, -8.15], [-0.002, 3.531, -6.871], [-0.002, 0.876, -6.891], [-0.0, 10.621, -6.885], [-0.001, 7.957, -6.934], [0.0, 14.177, -4.391], [0.0, 11.513, -4.391], [0.0, 7.088, -4.391], [0.0, 4.424, -4.391], [-2.173, 10.633, -3.136], [-2.173, 7.968, -3.136], [2.173, 10.633, -3.136], [2.173, 7.968, -3.136], [-2.173, 7.088, -0.627], [-2.173, 4.424, -0.627], [2.173, 7.088, -0.627], [2.173, 4.424, -0.627], [0.0, 10.633, 0.627], [0.0, 7.968, 0.627], [0.0, 3.544, 0.627], [0.0, 0.879, 0.627], [0.0, 7.088, 3.136], [0.0, 4.424, 3.136], [0.0, 14.177, 3.136], [0.0, 11.513, 3.136], [2.173, 10.633, 4.391], [2.173, 7.968, 4.391], [-2.173, 10.633, 4.391], [-2.173, 7.968, 4.391], [2.178, 7.096, 6.886], [2.176, 4.433, 6.892], [-2.171, 7.084, 6.888], [-2.169, 4.421, 6.908], [-0.004, 10.617, 8.108], [0.0, 0.869, 8.177], [0.003, 7.959, 8.171], [0.013, 3.529, 8.11], [-0.049, 14.152, 10.659], [0.048, 7.057, 10.648], [0.13, 4.376, 10.644], [-0.096, 11.47, 10.64], [-2.159, 3.552, 11.588], [2.167, 7.939, 12.071], [2.198, 3.182, 11.804], [-2.17, 7.623, 12.051], [-0.686, 5.312, 13.61], [0.756, 2.948, 14.254], [-3.573, 5.324, 13.612], [-0.662, 0.497, 14.803], [2.217, 5.383, 13.657], [0.753, 7.585, 14.793], [-0.666, 10.044, 14.246], [-2.124, 7.605, 14.777], [-2.13, 2.917, 14.331], [0.764, 5.078, 16.146], [3.671, 5.077, 16.147], [0.782, 0.202, 17.302], [-0.687, 7.291, 17.298], [2.219, 7.294, 17.319], [2.221, 2.63, 16.749], [-0.667, 2.622, 16.766], [-2.128, 5.069, 16.154], [0.76, 9.71, 16.764], [0.772, 11.858, 18.675], [2.222, 9.431, 19.266], [3.678, 7.004, 19.827], [-0.676, 9.428, 19.265], [0.764, 7.005, 19.827], [2.22, 4.766, 18.667], [-2.124, 7.001, 19.836], [-0.678, 4.77, 18.675], [0.774, 2.339, 19.266], [-0.674, 11.573, 21.191], [0.773, 9.143, 21.782], [2.222, 6.723, 22.331], [-2.123, 9.142, 21.78], [-0.685, 6.721, 22.375], [0.771, 4.484, 21.191], [-3.563, 6.721, 22.375], [-2.124, 4.481, 21.205], [-0.672, 2.054, 21.783]]}, "structure_relaxed_in_r2scan": {"lattice_angstrom": [[4.346, 7.089, 0.0], [-4.346, 7.089, 0.0], [2.231, 1.801, 39.725]], "species": ["Ag", "Ag", "Ag", "Ag", "Ag", "Ag", "Ag", "Ag", "Ag", "Ag", "Ag", "Ag", "Ag", "Ag", "Ag", "Se", "Se", "Ag", "Se", "Se", "Cd", "Cd", "Cd", "Cd", "Se", "Se", "Cd", "Se", "Cd", "Se", "Cd", "Se", "Cd", "Se", "Cd", "Se", "Cd", "Se", "Cd", "Se", "Cd", "Se", "Cd", "Se", "Cd", "Se", "Cd", "Se", "Cd", "Se", "Cd", "Se", "Cd", "Se", "Cd", "Se", "Cd", "Se", "Cd", "Se", "Se", "Cd", "Cd", "Cd", "Se", "Se", "Cd", "Se", "Ag", "Se", "Ag", "Ag", "Ag", "Ag", "Ag", "Ag", "Ag", "Ag", "Ag", "Ag", "Ag", "Ag", "Ag", "Ag", "Ag", "Ag", "Ag", "Ag", "Ag", "Ag", "Ag", "Ag", "Ag", "Ag", "Ag", "Ag", "Ag", "Ag", "Ag", "Ag", "Ag", "Ag", "Ag", "Ag", "Ag", "Ag"], "cartesian_positions_angstrom": [[1.445, 9.52, -16.011], [-1.445, 9.52, -16.012], [-0.0, 2.425, -16.041], [-2.911, 7.087, -15.409], [-0.0, 7.086, -15.428], [2.91, 7.087, -15.408], [1.463, 4.65, -14.912], [-1.463, 4.65, -14.911], [-0.0, 11.759, -14.827], [-0.001, 9.218, -13.529], [-2.92, 9.22, -13.543], [2.92, 9.22, -13.542], [1.457, 6.761, -12.963], [-1.459, 6.761, -12.964], [-0.001, 13.892, -12.811], [-0.003, 4.337, -12.137], [-0.003, 11.36, -11.888], [-0.004, 7.936, -10.725], [2.503, 7.929, -10.654], [-2.51, 7.93, -10.654], [-2.111, 3.537, -10.629], [2.105, 3.537, -10.628], [-2.201, 7.06, -8.148], [2.198, 7.06, -8.148], [-2.164, 4.407, -8.13], [2.162, 4.406, -8.129], [-0.001, 3.526, -6.88], [-0.002, 0.872, -6.871], [-0.001, 10.61, -6.894], [-0.001, 7.947, -6.922], [0.0, 14.177, -4.391], [0.0, 11.513, -4.391], [0.0, 7.088, -4.391], [0.0, 4.424, -4.391], [-2.173, 10.633, -3.136], [-2.173, 7.968, -3.136], [2.173, 10.633, -3.136], [2.173, 7.968, -3.136], [-2.173, 7.088, -0.627], [-2.173, 4.424, -0.627], [2.173, 7.088, -0.627], [2.173, 4.424, -0.627], [0.0, 10.633, 0.627], [0.0, 7.968, 0.627], [0.0, 3.544, 0.627], [0.0, 0.879, 0.627], [0.0, 7.088, 3.136], [0.0, 4.424, 3.136], [0.0, 14.177, 3.136], [0.0, 11.513, 3.136], [2.173, 10.633, 4.391], [2.173, 7.968, 4.391], [-2.173, 10.633, 4.391], [-2.173, 7.968, 4.391], [2.18, 7.083, 6.896], [2.18, 4.426, 6.869], [-2.168, 7.078, 6.9], [-2.165, 4.419, 6.883], [0.001, 10.619, 8.112], [0.005, 0.868, 8.146], [0.008, 7.956, 8.143], [0.015, 3.532, 8.116], [-0.029, 14.108, 10.635], [0.049, 7.015, 10.63], [0.133, 4.343, 10.626], [-0.089, 11.436, 10.619], [-2.153, 3.532, 11.637], [2.181, 7.874, 12.008], [2.203, 3.189, 11.844], [-2.161, 7.626, 11.992], [-0.686, 5.307, 13.68], [0.761, 2.939, 14.268], [-3.551, 5.318, 13.682], [-0.651, 0.504, 14.821], [2.227, 5.396, 13.674], [0.758, 7.593, 14.811], [-0.655, 10.034, 14.257], [-2.116, 7.611, 14.766], [-2.119, 2.897, 14.35], [0.782, 5.093, 16.168], [3.674, 5.092, 16.168], [0.796, 0.211, 17.303], [-0.683, 7.301, 17.299], [2.227, 7.303, 17.338], [2.229, 2.634, 16.754], [-0.659, 2.633, 16.776], [-2.118, 5.086, 16.191], [0.768, 9.721, 16.774], [0.78, 11.856, 18.685], [2.23, 9.432, 19.261], [3.693, 7.007, 19.832], [-0.669, 9.432, 19.263], [0.766, 7.007, 19.832], [2.229, 4.766, 18.666], [-2.116, 7.0, 19.835], [-0.668, 4.768, 18.685], [0.782, 2.344, 19.264], [-0.67, 11.586, 21.188], [0.781, 9.174, 21.777], [2.23, 6.755, 22.322], [-2.116, 9.168, 21.779], [-0.681, 6.751, 22.373], [0.785, 4.497, 21.188], [-3.55, 6.751, 22.372], [-2.116, 4.496, 21.205], [-0.665, 2.085, 21.778]]}}], "notes_on_the_results": {"notes": ["in cell 1 the two interfaces together are rich in the semiconductor's anions, as the search could choose among a face's endings and add atoms; a real contact with fewer to draw on could have another barrier", "at electron barriers under 0.16 eV the Fermi level is inside r²SCAN's own conduction band, whose electrons may hold the barrier up", "the search could add or remove atoms at the chemical potentials given, as if from a reservoir, and the interface energy includes what that gained; had the two crystals been their only source, with pure elements left over, the same cells would give 0.69 J/m², or less if those elements reacted in turn", "in cell 1 the thin contact has sheared, changed its structure or lost its order, as most atoms in its middle have left its crystal's sites, and the interface energy includes what that gained", "the calculated gap is 0.2 to 0.4 eV narrower than the measured one"]}, "run_times": ["structure search with the learned potential PET-MAD (106 atoms): 545 s on 16 vCPUs (AMD EPYC).", "r²SCAN relaxation in our DFT code (106 atoms): 128 s on 16 vCPUs (AMD EPYC).", "r²SCAN single point in our DFT code (106 atoms): 961 s on 16 vCPUs (AMD EPYC)."]}